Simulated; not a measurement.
{"formula": "MnAuZn2", "space_group": "Fm-3m", "property": "plasma frequency and Fermi velocity", "method": {"name": "r²SCAN", "program": "The DFT code and BoltzTraP2 26.3.1", "known_error": "In our tests on 28 metals, its plasma frequencies missed the measured ones by 13% in the median and were mostly too high, most of all in the magnets Fe and FeSn, at 1.7 and 2.6 times the measured."}, "notes": ["BoltzTraP2 interpolated the bands from 120 irreducible k-points. The sums over the Fermi surface are at 300 K, without spin–orbit coupling. The plasma frequency is Drude's, unscreened. All electrons are taken to have one mean free path λ, which isn't calculated. Correlations that make electrons heavier are left out.", "These are the figures of the magnetic order that is given, and can change much with that order.", "The remaining notes are on the crystal's structure and ground state.", "r²SCAN can give a metal moments that are too large, or that the real one lacks, and can choose the wrong order."], "structure": {"cell": {"a": 6.2}, "sites": [["Mn", "4a", 0, 0, 0], ["Au", "4b", 0.5, 0.5, 0.5], ["Zn", "8c", 0.25, 0.25, 0.25]], "relaxed_in": "r²SCAN", "starting_structure": "a calculated one from the Open Quantum Materials Database"}, "values": {"plasma_frequency_eV": 7.21, "rms_fermi_velocity_1e5_m_per_s": 10.3, "resistivity_times_mean_free_path_1e-16_ohm_m2": 10.8, "spin_polarisation_of_current_percent": 62}, "ground_state": {"method": "r²SCAN", "program": "dft", "energy_above_hull_meV_per_atom": 36, "magnetic_order": "ferromagnetic"}, "notes_on_the_results": {"notes": ["The mean plasma frequency is 6.49 eV for the majority spin and 3.12 eV for the minority spin, which add in squares. In these sums the two spins have 0.12 and 0.16 states per eV and atom, with root-mean-square velocities of 14.3 and 5.86 × 10⁵ m/s. With one relaxation time, the current's spin polarisation is 62%, in favour of the majority spin."]}, "run_times": {"this_property": ["r²SCAN single point with band energies, 3 runs (4 atoms, 15×15×15 k-mesh, spin-polarised): from 16 s (bands at 56 k-points) to 25 s (bands at 320 k-points) on 4 vCPUs (AMD EPYC), summing to 61 s.", "BoltzTraP2, band interpolation and Boltzmann transport, 2 runs (4 atoms, 7 bands): 16 s (120 irreducible k-points) and 18 s (56 irreducible k-points) on 4 vCPUs (AMD EPYC).", "Together these used 6.3 vCPU-minutes."]}}